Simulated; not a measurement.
{"formula": "Ba2CaWO6", "space_group": "I4/m", "property": "point defect", "of": {"defect": "Li on Ca's site"}, "method": {"name": "r²SCAN supercell at one k-point, searched from several starting structures in PBEsol, corrected for its size, and set against HSE06's band edges", "program": "VASP 6.6.1, with our DFT code for the band edges and the permittivity, and pydefect 0.10.1 for the correction", "known_error": "Twenty-four acceptors' levels were 0.26 eV from measured ones on average, and mostly too deep, and localised holes were up to 0.8 eV too deep; formation energies were 0.5 eV off for Schottky and Frenkel pairs, nearly all in halides, and a like calculation of neutral oxygen vacancies was 0.8 eV off."}, "notes": ["Charges from +1 to −1 were calculated, in a supercell of 60 atoms whose images lie 10.3 Å apart. There, at one mean-value k-point, away from Γ, VASP relaxed nine defect structures with PBEsol, and then, with r²SCAN, the best at each charge that the defect held. A relaxation stops, often at its first step in the second functional, once it is predicted to gain under 4 meV more in the first or 8 meV in the second, and that gain is counted. One that runs out of steps may have up to 50 meV left. The size correction (after Kumagai and Oba) uses a static permittivity of 24 to 27 by axis.", "The remaining notes are on the crystal's structure and ground state.", "In a wide-gap oxide of Ti, V, Nb, Ta, Mo or W, the gap in r²SCAN is typically 0 to 15% below the measured edge of absorption, by our tests."], "caution": "Some of these results are doubtful; see the notes after them.", "values": {"host_band_gap_eV": 4.33, "stable_charges": [1, 0, -1], "transition_levels": [{"charges": "+1/0", "above_valence_band_eV": 0.79, "below_conduction_band_eV": 3.54}, {"charges": "0/-1", "above_valence_band_eV": 0.91, "below_conduction_band_eV": 3.42, "kind": "hole localised at the defect"}], "formation_energy_with_fermi_level_at_valence_band_top_eV": {"+1": 0.17, "0": 0.96, "-1": 1.87}, "formation_energy_with_fermi_level_in_mid_gap_eV": -0.3, "growth_for_these_energies": {"favours_the_defect": "most", "chemical_potentials_from_elements_at_0_K_eV": {"Li": -2.42, "Ca": -5.92}, "in_equilibrium_with": ["O₂ gas at 1000 K and 1 bar", "solid Li₂O from the Materials Project", "solid Ba₃WO₆ (structure by analogy)", "solid Li₂Ba₅W₃O₁₅ from the Materials Project"]}, "unpaired_electrons": {"+1": 0, "0": 1, "-1": 0}, "capture_of_a_carrier": {"charge_before": 0, "captures": "electron", "zero_phonon_line_eV": 3.42, "relaxation_energy_eV": 1.43, "mean_phonon_energy_meV": 48, "huang_rhys_factor": 29.8, "classical_barrier_to_nonradiative_capture_eV": 0.69, "emission_peak_if_radiative_eV": 1.99, "emission_width_at_300_K_eV": 0.72}}, "structure": {"cell": {"a": 5.928, "c": 8.44}, "sites": [["Ba", "4d", 0, 0.5, 0.25], ["Ca", "2a", 0, 0, 0], ["W", "2b", 0, 0, 0.5], ["O", "4e", 0, 0, 0.2716], ["O", "8h", 0.2442, 0.2998, 0]], "relaxed_in": "r²SCAN", "starting_structure": "a measured one from the Crystallography Open Database"}, "ground_state": {"method": "r²SCAN", "program": "our DFT code", "energy_above_hull_meV_per_atom": 0, "magnetic_order": "none"}, "notes_on_the_results": {"notes": ["Aligned by the mean electrostatic potential, HSE06's valence-band top lies 0.72 eV below r²SCAN's, and its conduction-band bottom 0.35 eV above r²SCAN's, whose gap is 3.25 eV with the supercell's settings. These values leave out spin–orbit coupling, which narrows the ground state's gap by 0.02 eV. Unless it is said below, a deep level stays put while those edges move, so its depth changes by that edge's shift.", "At the level (0/−1) the hole is localised on a single O (one with 4 Ba, 1 Li and 1 W neighbours). Its energy is taken from the orbital that it empties, in the distorted cell with that orbital filled, since r²SCAN would spread it out, and moves with the valence-band top from r²SCAN to HSE06.", "At a charge of −1, it has 6 O at 2.21 to 2.32 Å, where Ca had 6 O at 2.29 Å. At a charge of +1, it has 5 O at 2.00 to 2.37 Å, where Ca had 6 O at 2.29 Å (of which 1 O is now 2.93 Å away), and lies 0.3 Å off the site, and one O atom has moved 0.8 Å off its site, and two O have formed a bond of 1.52 Å. At a charge of 0 the defect has the localised hole. 68% of its orbital is on one O, with 19% on another O nearby. The first O's bond to W, of 1.92 Å, lengthens by 0.17 Å, its bond to Li, of 2.21 Å, lengthens by 0.06 Å, and its 4 bonds to Ba, of 2.81 to 3.03 Å, change by between −0.06 and +0.16 Å. Farther out, two O at 2.71 to 2.75 Å move most, by 0.24 to 0.28 Å.", "At a charge of 0 the defect can capture an electron from the conduction-band bottom, which frees 3.42 eV. The atoms then move, by 3.9 amu^½ Å in mass-weighted distance, and give 1.43 eV to phonons, so the emission peaks at 1.99 eV. Of that relaxation, 0.39 eV is the correction for the cell's size, mostly for the ions' polarisation beyond it. The motion and its forces are only those within the cell. By the forces that set off that motion, the phonons' mean energy is 48 meV, and so the Huang–Rhys factor is 30. That makes the band 0.62 eV wide at half its height in the cold, and 0.72 eV at 300 K. The two states' parabolas cross 0.69 eV up, which is the classical barrier to capture without light. Any error in HSE06's gap passes into these energies. Stiff modes rule the phonons' mean energy, so the Huang–Rhys factor is a lower bound. The electron is taken from its band's edge, though by this method it first traps itself in this crystal, by 0.20 eV, which would lower the zero-phonon line by as much. In our tests in GaN, this method's emission peaks were 0.15 to 0.9 eV too low.", "By this method a hole also traps itself in the perfect crystal, by 0.68 eV, so no more than the rest of its depth binds it to the defect.", "O₂ is taken as no richer than at 1000 K and 1 bar, and all else is at 0 K. With the Fermi level less than 2.46 eV below the conduction-band bottom its energy is below zero, so it would form until it had pushed the Fermi level back.", "By this method, the last hole at a charge of +1 is bound hardly more deeply, if at all, than one that traps itself in the perfect crystal, which gains 0.68 eV with its self-interaction avoided. So it may belong or pass to the host, and that charge may not be stable. The charge 0 is stable by only 0.06 eV, which is within this method's error, so it may not be stable at all. This Li has no valence electron left to give once the defect's charge is −1, so at +1 the further holes are on the host's atoms. Only the nearest neighbours are listed, so longer bonds may be left out. In such a compound of W, HSE06's gap may be too wide as well as too narrow, and the levels' depths err with it. The edges' error also passes into the formation energies of charged states, and of those with a shallow or localised carrier."]}, "run_times": {"this_property": ["Our DFT code, HSE06 single point with band energies (10 atoms, 4×4×4 k-mesh, bands at 1 k-point): 28 s on 16 vCPUs (AMD EPYC).", "Our DFT code, r²SCAN single point with band energies (10 atoms, 5×5×5 k-mesh, bands at 4 k-points): 5 s on 4 vCPUs (AMD EPYC).", "Our DFT code, r²SCAN DFPT Γ-point phonons, permittivity and Born charges with their ground state (10 atoms, 4×4×4 k-mesh, further k-points of its own for the field's response): 15 s on 16 vCPUs (AMD EPYC).", "pydefect, finite-size charge corrections, 11 runs: 2 s each on 4 vCPUs (AMD EPYC), summing to 22 s.", "Its runs, timed or not, include those on the perfect crystal, and any on an element, but not those behind its hull of competing phases."]}}